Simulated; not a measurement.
{"formula": "Mg5Hf3", "space_group": "P4/mmm", "property": "orbital make-up of the electronic states", "method": {"name": "r²SCAN, with Löwdin's projections of the states", "program": "our DFT code", "known_error": "In our tests on 61 crystals, our DFT code and VASP agreed within 0.05 eV on a centre and 1 point on a share nine times in ten, but another choice of orbitals often changes a share by 10 to 60% of itself, and typically moves a centre by 0.1 eV, or by 0.3 for an early metal's d and 0.7 for a metal's p."}, "notes": ["Our DFT code projects the states on free atoms' orbitals, made orthogonal by Löwdin's method, and our own script averages over energy, so counts and shares are approximate.", "A shell's centre is the mean energy of the middle 80% of its filled states, over all its element's atoms, and its marks are the means around their 10% and 90% points. Its count includes its share of the bonds, so a formally empty shell has one too.", "Energies are from the Fermi level, and states are counted down to −17 eV. A shell may have gaps between its marks, so its centre is a mean and needn't be a level. Weight in a distant band can pull a mark far out, and the centre too.", "Densities of states are of both spins, and are converged to about 5%, except beside narrow peaks and in dips. Those at the Fermi level are averaged over about 0.1 eV, so beside a steep edge they take in its tail.", "These states are calculated without spin–orbit coupling, which would split Hf 5d."], "caution": "Some of these results are doubtful; see the notes after them.", "values": {"filled_shells": {"Hf 5d": {"electrons_per_atom": 3.2, "centre_eV": -1.52, "lower_mark_eV": -3.2, "upper_mark_eV": -0.3}}, "states_at_the_fermi_level_per_eV_per_atom": 0.65, "mean_states_per_eV_per_atom_in_ranges_from_the_fermi_level": {"−1.5 to 0 eV": 0.68, "−0.3 to 0 eV": 0.72, "0 to 0.3 eV": 0.48, "0 to 1.5 eV": 0.66}, "shares_at_the_fermi_level_percent": {"Hf 5d": 54, "the rest": 46}, "states_at_the_fermi_level_per_eV_per_atom_of_its_element": {"Hf 5d": 0.94}}, "structure": {"cell": {"a": 3.108, "c": 18.547}, "sites": [["Mg", "1a", 0, 0, 0], ["Mg", "2g", 0, 0, 0.2518], ["Mg", "2h", 0.5, 0.5, 0.1252], ["Hf", "1b", 0, 0, 0.5], ["Hf", "2h", 0.5, 0.5, 0.3809]], "relaxed_in": "r²SCAN", "starting_structure": "a calculated one from the Alexandria database"}, "ground_state": {"method": "r²SCAN", "program": "our DFT code", "energy_above_hull_meV_per_atom": 28, "magnetic_order": "none"}, "notes_on_the_results": {"notes": ["Within 1.5 eV of the Fermi level the density of states, per eV and atom and averaged over about 0.1 eV, is highest (1.12) at +1.00 eV. It stays above half of that from +0.68 to +1.28 eV. Within 1.5 eV of the Fermi level it is lowest (0.43) at +0.15 eV.", "The rest of the states lies in shells that aren't named, such as most elements' outer s, or in no orbital, as between the atoms. At the Fermi level it is so large that the named shells are a poor description. Most metals' empty p shells aren't projected on, so their neighbours' counts and shares take in part of that weight."]}, "run_times": {"this_property": ["Our DFT code, r²SCAN single point with density of states (8 atoms, 363 k-points, 1,764-point k-mesh for the density of states): 15 s on 16 vCPUs (AMD EPYC)."]}}